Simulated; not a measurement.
{"formula": "InSbSe", "space_group": "Cm", "property": "refractive index and optical absorption", "method": {"name": "r²SCAN+rVV10 by independent particles, moved to HSE06's gap, without excitons, local fields, phonons or spin–orbit coupling", "program": "dft", "known_error": "In our tests on 54 crystals with direct gaps over 1.2 eV, it missed the refractive index measured below the gap by 3% on average, while Abbe numbers were about a quarter too high, and absorption near the edge was often only half the measured."}, "notes": ["Local fields would lower the index and the absorption most for light polarised perpendicular to its layers. In our tests on four layered semiconductors, that index less the one within the layers was 0.2 to 0.6 too high, so a large birefringence may be half the real one, and a small one many times too small or of the wrong sign. If p, d or f levels of Sb form a band edge, spin–orbit coupling mixes them, which can brighten a weak or forbidden transition, though not one that parity forbids, and can shrink the spread between polarisations.", "The onsets share the error of HSE06's gap. In our tests on 150 semiconductors to which it gave 1 to 4 eV, HSE06 missed the measured gap by 0.3 eV on average, and was up to about 1 eV too narrow in ionic ones.", "Coordinates of k are in the reciprocal axes of the conventional cell.", "The remaining notes are on the crystal's structure and ground state.", "Without spin–orbit coupling, a narrow gap in r²SCAN+rVV10 of a compound of Sb, Te, Hg or Tl can be too wide as well as too narrow."], "caution": "Some of these results are doubtful; see the notes after them.", "values": {"refractive_index_at_long_wavelengths": 3.44, "electronic_permittivity": 11.8, "refractive_index_at_589_nm": 4.26, "refractive_index_at_589_nm_by_polarisation": {"at 42° from c": 3.89, "at 17° from a": 4.48, "along b": 4.41}, "birefringence_at_long_wavelengths": 0.293, "birefringence_at_589_nm": 0.592, "abbe_number": null, "onset_of_direct_absorption_at_1_per_μm_eV": 1.4, "onset_above_band_gap_eV": 0.3, "onset_of_direct_absorption_at_10_per_μm_eV": 1.9, "direct_absorption_at_589_nm_per_μm": 14, "efficiency_of_an_ideal_solar_cell_0.5_μm_thick_by_direct_absorption_percent": 24.4}, "structure": {"cell": {"a": 12.872, "b": 4.129, "c": 7.381, "beta": 115.65}, "sites": [["In", "2a", 0, 0, 0], ["In", "2a", 0.2273, 0, 0.6477], ["Sb", "2a", 0.2315, 0, 0.0343], ["Sb", "2a", 0.8854, 0, 0.2563], ["Se", "2a", 0.4497, 0, 0.7414], ["Se", "2a", 0.6363, 0, 0.4209]], "relaxed_in": "r²SCAN+rVV10", "starting_structure": "a calculated one from the Alexandria database"}, "ground_state": {"method": "r²SCAN+rVV10", "program": "dft", "energy_above_hull_meV_per_atom": 31, "magnetic_order": "none"}, "notes_on_the_results": {"notes": ["Every transition is moved up by 0.27 eV, which makes the least direct gap 1.29 eV, as in HSE06. The band gap in HSE06 is 1.10 eV, and without phonons nothing is absorbed between the two.", "The transition across r²SCAN+rVV10's least direct gap, at a point near k = (0.67, 0, −0.07), is weak: its Kane energy 2|p|²/m is 0.42 eV, as a mean over polarisations. The first transition at that point whose mean Kane energy is 1 eV or more lies 0.31 eV higher.", "Some polarisation reaches 1 per μm at 1.34 eV, and at 1.64 eV all of them do, a spread of 0.29 eV. The first polarisation lies at 16° from a and the last along b, 90° apart.", "Up to 8 eV, the mean ε₂, smoothed, has a peak of 16 at 3.6 eV.", "Light of 589 nm lies above the direct gap, so the index there is the real part of a complex one, which we haven't tested and which can change fast with the wavelength. The mean index doesn't rise from 656 nm to 486, where it is 4.16 and 4.16, so it has no Abbe number.", "Sunlight (AM1.5G) offers 44.2 mA/cm² above the band gap of 1.10 eV, of which a film 500 nm thick on a mirror, with no reflection at its front, absorbs 33.1 by direct transitions. With only the radiative loss of a perfect absorber with that gap, a film's efficiency would be 24.4%.", "Spin–orbit coupling, which is left out, narrows the least direct gap by 0.10 eV, and may move the onsets by as much."]}, "run_times": {"this_property": ["HSE06 single point with band energies (6 atoms, 108 k-points, bands at 9 k-points): 36 s on 16 vCPUs (AMD EPYC).", "r²SCAN+rVV10 single point with independent-particle optics, 2 runs (6 atoms, 108 k-points): 34 s (1 k-point for the optics, 11 empty bands) and 4.7 min (32 empty bands) on 4 vCPUs (AMD EPYC).", "Together these used 31 vCPU-minutes."]}}